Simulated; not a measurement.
{"material": "Hf0.75Zr0.25O2 with Sr on 3.12% of the cation sites and compensating vacancies on 1.56% of the O sites, stress-free", "series": ["Fluorite oxides with 1 Sr on cation sites and 1 anion vacancy, in a cell of 32 formula units, stress-free: the host changes", "Hf0.75Zr0.25O2 with 1 X on cation sites and 1 anion vacancy, in a cell of 32 formula units, stress-free: the element X changes", "Hf0.75Zr0.25O2 with n Sr on cation sites and n anion vacancies, in a cell of 32 formula units, stress-free: the number n changes"], "method": "Plane-wave PAW DFT in our DFT code, with static nuclei, in a neutral periodic cell of 32 formula units, Hf23Zr8SrO63. Structures were searched with the learned potential PET-MAD, which also proposed the steps, and relaxed on r²SCAN+rVV10's forces at the k-point (¼, ¼, ¼). Values in r²SCAN, PBEsol and LDA are each relaxed again in that functional, on its own lattice, and HSE06's are single points on the r²SCAN+rVV10 structures. Energies, gaps and charges are taken on four k-points that include Γ, after a search for lower electronic states, which also tries spin in the main method, and in the others if the gap is narrow. A gap is between the last filled and the first empty level there, a defect's included. The smooth cutoff is centred at 570 eV, or 510 eV in HSE06. The cell's edges are free and its angles held, but for the monoclinic phase's own. The polar phase's long axis is a, its polar and spacer layers alternate along b, and its polar axis is c. Space groups are those of the pure oxides. Each phase was tested for a plateau by relaxing its atoms further, towards 0.001 eV/Å, and then its cell if they moved, and any fall of over 0.5 meV per formula unit was kept. The cations are in one fixed quasi-random arrangement. Coordinations are Hoppe's effective ones, with their weighted bond lengths. PET-MAD tried each compensating vacancy or guest anion on each site in turn, separately in each stress-free phase. The search for the tetragonal phase leans against forms in which Hf and Zr lose their eighth bond, and of two searches for a sevenfold phase, one that keeps it whole is preferred to one that half collapses. Two cells' levels are lined up by the mean electrostatic potential at their O atoms. There is no vibrational, surface or interface energy.", "known_errors": ["The checks against measurements give mean differences, for r²SCAN+rVV10 unless another method is named. Our marks were set beforehand. A value's is in brackets, and changes between compositions or stresses have to be within 50% of their size, with 80% going the right way.", "The polar phase's lattice constants, against measured ones of HfO2 with Ce, Y or Zr and of ZrO2: 0.6% off on 16 values (mark 1%). This met our marks.", "The HSE06 gap, against a film of Hf0.5Zr0.5O2: 6% too high on 1 value (mark 10%). This met our marks.", "The tetragonal phase's energy over the monoclinic's at 0 K, against the heats of that change in hot HfO2 and ZrO2: 28% too high on 2 values (mark 30%); the change is 98% off. This missed our marks.", "Whether the dopants with which one lab found a high remanent polarisation (Y, La, Sr, Ba, Nd, Sm and Er) favour polar over monoclinic HfO2, at 6.25%, more than those with a low one (Al, Ga, In, Mg, Co and Ni): 42 of 42 pairs go the right way. This met our marks. The order within either group wasn't tested.", "Which way HfO2's phases move with more Y, Sr, Ba, Mg or Ce, against experiment: 5 of 6 go the right way. This met our marks. The wrong one is Mg's.", "Other dopants weren't checked, nor the effects of vacancies or strain.", "VASP's r²SCAN+rVV10 differs by 6% on 23 energies (of 36 meV per formula unit on average).", "In undoped crystals, on 33 energies (of 47 meV per formula unit on average), the differences from the RPA are 6% for r²SCAN+rVV10, 33% for r²SCAN, 13% for PBEsol, 35% for LDA and 50% for HSE06.", "A doped cell's stress-free phases are searched twice, the second time harder. So a lower form may remain.", "Another quasi-random arrangement of the dopants changed 84 energies between phases by 24% on average, and 28 meV per formula unit at most."], "doubts": ["Some of these results are doubtful; see the notes after them."], "energy_over_the_polar_phase_meV_per_formula_unit": {"monoclinic (P2₁/c)": {"r²SCAN+rVV10": -28.0, "r²SCAN": -44.7, "PBEsol": -44.3, "LDA": -32.6, "HSE06": -53.7, "methods_agree_on_the_sign": "yes"}, "antipolar orthorhombic (Pbca)": {"r²SCAN+rVV10": -19.7, "r²SCAN": -17.0, "PBEsol": -16.1, "LDA": -17.8, "HSE06": -13.5, "methods_agree_on_the_sign": "yes"}, "tetragonal (P4₂/nmc)": {"r²SCAN+rVV10": 32.5, "r²SCAN": 34.7, "PBEsol": 29.6, "LDA": 21.9, "HSE06": 33.6, "methods_agree_on_the_sign": "yes"}}, "lowest_of_these": {"r²SCAN+rVV10": "monoclinic", "r²SCAN": "monoclinic", "PBEsol": "monoclinic", "LDA": "monoclinic", "HSE06": "monoclinic"}, "changes": {"from": "Hf0.75Zr0.25O2, stress-free", "the monoclinic (P2₁/c) phase's energy over the polar phase's, in meV per formula unit": {"r²SCAN+rVV10": 13.5, "r²SCAN": 14.0, "PBEsol": 14.3, "LDA": 14.2, "HSE06": 13.8, "methods_agree_on_the_sign": "yes"}, "the antipolar orthorhombic (Pbca) phase's energy over the polar phase's, in meV per formula unit": {"r²SCAN+rVV10": -1.4, "r²SCAN": -2.5, "PBEsol": -0.7, "LDA": -0.5, "HSE06": -1.5, "methods_agree_on_the_sign": "too close to tell"}, "the tetragonal (P4₂/nmc) phase's energy over the polar phase's, in meV per formula unit": {"r²SCAN+rVV10": -35.0, "r²SCAN": -34.7, "PBEsol": -33.2, "LDA": -31.8, "HSE06": -32.0, "methods_agree_on_the_sign": "yes"}, "the polar phase's gap, in eV": {"r²SCAN+rVV10": -0.68, "r²SCAN": -0.62, "PBEsol": -0.57, "LDA": -0.62, "HSE06": -0.7, "methods_agree_on_the_sign": "yes"}, "the polar phase's last filled and first empty levels, in eV": {"HSE06": [0.0, -0.7]}}, "phases": {"polar orthorhombic (Pca2₁)": {"search": "PET-MAD relaxed 91 starts, of which 91 kept this phase, and r²SCAN+rVV10 refined 4.", "r²SCAN+rVV10": {"a_b_c_A": [5.253, 5.034, 5.076], "volume_per_cation_site_A3": 33.56, "by_element": {"Sr": {"coordination": 6.3, "bond_A": 2.436, "bader_charge_e": 1.59}, "Hf": {"coordination": 6.7, "bond_A": 2.131, "bader_charge_e": 2.73}, "Zr": {"coordination": 6.5, "bond_A": 2.136, "bader_charge_e": 2.68}, "O": {"coordination": 3.4, "bond_A": 2.133, "bader_charge_e": -1.36}}, "mean_anion_shifts_from_fluorite_A": {"tetragonal_along_a": 0.347, "polar_along_c": 0.282, "antipolar_along_c": 0.28}, "rms_shift_from_the_pure_phase_A": 0.1}, "r²SCAN": {"a_b_c_A": [5.269, 5.046, 5.092]}, "PBEsol": {"a_b_c_A": [5.247, 5.031, 5.073]}, "LDA": {"a_b_c_A": [5.201, 4.992, 5.029]}, "gap_eV": {"r²SCAN+rVV10": 4.0, "r²SCAN": 4.05, "PBEsol": 3.55, "LDA": 3.52, "HSE06": 5.12}, "lowest_sites_found": [{"what": "anion vacancy", "bonded_sites": ["Hf", "Sr", "Zr"], "nearest_dopant_A": 2.0}]}, "monoclinic (P2₁/c)": {"search": "PET-MAD relaxed 91 starts, of which 91 kept this phase, and r²SCAN+rVV10 refined 8.", "r²SCAN+rVV10": {"a_b_c_A": [5.28, 5.11, 5.209], "angles_deg": [90.0, 90.0, 99.1], "volume_per_cation_site_A3": 34.69, "by_element": {"Sr": {"coordination": 5.7, "bond_A": 2.391, "bader_charge_e": 1.59}, "Hf": {"coordination": 6.7, "bond_A": 2.125, "bader_charge_e": 2.72}, "Zr": {"coordination": 6.6, "bond_A": 2.136, "bader_charge_e": 2.68}, "O": {"coordination": 3.4, "bond_A": 2.131, "bader_charge_e": -1.36}}}, "r²SCAN": {"a_b_c_A": [5.314, 5.135, 5.208], "angles_deg": [90.0, 90.0, 99.3]}, "PBEsol": {"a_b_c_A": [5.293, 5.119, 5.196], "angles_deg": [90.0, 90.0, 99.5]}, "LDA": {"a_b_c_A": [5.234, 5.069, 5.164], "angles_deg": [90.0, 90.0, 99.4]}, "gap_eV": {"r²SCAN+rVV10": 4.18, "r²SCAN": 4.24, "PBEsol": 3.71, "LDA": 3.65, "HSE06": 5.27}, "last_filled_and_first_empty_levels'_shifts_from_the_polar_phase_eV": {"HSE06": [0.04, 0.2]}, "lowest_sites_found": [{"what": "anion vacancy", "bonded_sites": ["Hf", "Sr", "Zr"], "nearest_dopant_A": 2.1}]}, "antipolar orthorhombic (Pbca)": {"search": "PET-MAD relaxed 91 starts, of which 91 kept this phase, and r²SCAN+rVV10 refined 6.", "r²SCAN+rVV10": {"a_b_c_A": [5.245, 5.006, 5.084], "volume_per_cation_site_A3": 33.38, "by_element": {"Sr": {"coordination": 6.3, "bond_A": 2.45, "bader_charge_e": 1.59}, "Hf": {"coordination": 6.7, "bond_A": 2.13, "bader_charge_e": 2.73}, "Zr": {"coordination": 6.6, "bond_A": 2.143, "bader_charge_e": 2.68}, "O": {"coordination": 3.4, "bond_A": 2.133, "bader_charge_e": -1.36}}}, "r²SCAN": {"a_b_c_A": [5.257, 5.023, 5.1]}, "PBEsol": {"a_b_c_A": [5.24, 5.004, 5.08]}, "LDA": {"a_b_c_A": [5.198, 4.963, 5.035]}, "gap_eV": {"r²SCAN+rVV10": 4.56, "r²SCAN": 4.54, "PBEsol": 4.0, "LDA": 3.94, "HSE06": 5.7}, "last_filled_and_first_empty_levels'_shifts_from_the_polar_phase_eV": {"HSE06": [-0.1, 0.48]}, "lowest_sites_found": [{"what": "anion vacancy", "bonded_sites": ["Hf", "Hf", "Sr"], "nearest_dopant_A": 2.0}]}, "tetragonal (P4₂/nmc)": {"search": "PET-MAD relaxed 123 starts, of which 113 kept this phase, and r²SCAN+rVV10 refined 18.", "r²SCAN+rVV10": {"a_b_c_A": [5.093, 5.101, 5.134], "volume_per_cation_site_A3": 33.35, "by_element": {"Sr": {"coordination": 7.8, "bond_A": 2.511, "bader_charge_e": 1.6}, "Hf": {"coordination": 6.8, "bond_A": 2.136, "bader_charge_e": 2.73}, "Zr": {"coordination": 6.7, "bond_A": 2.152, "bader_charge_e": 2.69}, "O": {"coordination": 3.4, "bond_A": 2.143, "bader_charge_e": -1.36}}, "rms_shift_from_the_pure_phase_A": 0.39, "share_of_Hf_and_Zr_with_eight_bonds_of_those_that_vacancies_allow": 0.33}, "r²SCAN": {"a_b_c_A": [5.11, 5.116, 5.147]}, "PBEsol": {"a_b_c_A": [5.089, 5.098, 5.127]}, "LDA": {"a_b_c_A": [5.047, 5.055, 5.078]}, "gap_eV": {"r²SCAN+rVV10": 4.48, "r²SCAN": 4.48, "PBEsol": 3.97, "LDA": 3.96, "HSE06": 5.65}, "last_filled_and_first_empty_levels'_shifts_from_the_polar_phase_eV": {"HSE06": [-0.05, 0.48]}, "lowest_sites_found": [{"what": "anion vacancy", "bonded_sites": ["Hf", "Hf", "Hf", "Sr"], "nearest_dopant_A": 2.1}]}, "non-polar orthorhombic (Pbcn)": {"search": "PET-MAD relaxed 91 starts, of which 89 kept this phase, and r²SCAN+rVV10 refined 4.", "not_found": "In r²SCAN+rVV10 it relaxed to a structure nearer to the polar phase. It ended 0.11 Å rms from the pure polar phase, with 0 atoms over 0.7 Å from its sites, and 7% of the way to the antipolar phase. That end lies at -1.7 meV per formula unit from the polar phase."}}, "r²SCAN+rVV10_structure_of_the_polar_phase": {"cell_A": [[10.506, 0.0, 0.0], [0.0, 10.069, 0.0], [0.0, 0.0, 10.153]], "fractional_positions": {"Sr": "0.0003 0.9884 0.9979", "Hf": "0.0184 0.0106 0.4990; 0.9857 0.2424 0.7506; 0.0188 0.5045 0.4976; 0.9851 0.7399 0.2573; 0.2347 0.0121 0.7506; 0.2626 0.2386 0.9978; 0.2671 0.2411 0.5001; 0.2352 0.5074 0.7521; 0.2711 0.7440 0.5014; 0.5177 0.0120 0.9998; 0.4826 0.2423 0.2493; 0.4841 0.2420 0.7498; 0.5120 0.5053 0.0007; 0.5168 0.5091 0.5024; 0.4837 0.7423 0.2520; 0.4854 0.7432 0.7503; 0.7361 0.0145 0.2467; 0.7359 0.0133 0.7461; 0.7651 0.2444 0.9996; 0.7694 0.2421 0.5000; 0.7343 0.5096 0.7529; 0.7479 0.7374 0.0121; 0.7648 0.7437 0.5024", "Zr": "0.9866 0.2401 0.2461; 0.0158 0.5140 0.0020; 0.9901 0.7340 0.7305; 0.2336 0.0106 0.2510; 0.2360 0.5098 0.2489; 0.2704 0.7443 0.9997; 0.5182 0.0112 0.4990; 0.7345 0.5058 0.2544", "O": "0.1360 0.1489 0.1283; 0.1186 0.1473 0.3770; 0.1331 0.1450 0.6221; 0.1264 0.1583 0.8675; 0.0659 0.4158 0.1807; 0.1843 0.4096 0.4306; 0.0681 0.4128 0.6794; 0.1863 0.4168 0.9341; 0.1327 0.6519 0.1255; 0.1187 0.6445 0.3769; 0.1369 0.6437 0.6219; 0.1124 0.6497 0.8725; 0.0722 0.9075 0.2123; 0.1894 0.9154 0.4461; 0.0626 0.9148 0.6915; 0.1972 0.9050 0.9223; 0.3856 0.1058 0.1225; 0.3692 0.1084 0.3752; 0.3847 0.1081 0.6250; 0.3700 0.1042 0.8744; 0.3172 0.3405 0.1802; 0.4345 0.3419 0.4309; 0.3178 0.3419 0.6802; 0.4330 0.3395 0.9286; 0.3854 0.6052 0.1266; 0.3686 0.6073 0.3763; 0.3854 0.6064 0.6261; 0.3668 0.6067 0.8746; 0.3226 0.8419 0.1809; 0.4363 0.8421 0.4290; 0.3202 0.8411 0.6806; 0.4465 0.8392 0.9314; 0.6301 0.1473 0.1233; 0.6201 0.1465 0.3724; 0.6342 0.1488 0.6237; 0.6147 0.1439 0.8742; 0.5660 0.4088 0.1794; 0.6828 0.4101 0.4329; 0.5687 0.4133 0.6843; 0.6848 0.4162 0.9318; 0.6282 0.6419 0.1315; 0.6159 0.6468 0.3802; 0.6360 0.6461 0.6298; 0.6128 0.6436 0.8792; 0.5761 0.9053 0.1740; 0.6871 0.9106 0.4266; 0.5701 0.9113 0.6798; 0.7057 0.9133 0.9290; 0.8713 0.1185 0.1299; 0.8702 0.1032 0.3760; 0.8851 0.1074 0.6227; 0.8576 0.1235 0.8653; 0.8188 0.3481 0.1759; 0.9325 0.3415 0.4272; 0.8171 0.3446 0.6765; 0.9303 0.3537 0.9233; 0.8791 0.6105 0.1251; 0.8660 0.6079 0.3771; 0.8831 0.6004 0.6233; 0.8670 0.6444 0.8774; 0.8295 0.8499 0.1661; 0.9366 0.8353 0.4410; 0.8204 0.8425 0.6818"}}, "notes_on_the_results": {"doubts": ["The cell that is listed as tetragonal is so only on average. It has distorted with the cell's own period, and only 33% of the Hf and Zr that could have eight bonds keep them. An undistorted tetragonal phase would lie higher."]}, "run_times": ["one phase's search with PET-MAD, and its r²SCAN+rVV10 relaxations in our DFT code, 10 runs (95 atoms): 303 to 3,154 s each on 8 vCPUs (AMD EPYC, AMD EPYC 9755, Intel Xeon).", "tighter r²SCAN+rVV10 relaxations of the phases in our DFT code, 4 runs (95 atoms): 65 to 96 s each on 8 vCPUs (AMD EPYC 9755).", "r²SCAN+rVV10 single points in our DFT code, with a search for lower electronic states and Bader charges (95 atoms): 2,052 s on 8 vCPUs (AMD EPYC 9755).", "the phases, bands and saddle relaxed again in r²SCAN, in our DFT code, with steps from PET-MAD (95 atoms): 2,176 s on 8 vCPUs (AMD EPYC 9755).", "tighter r²SCAN relaxations of the phases in our DFT code (95 atoms): 334 s on 8 vCPUs (AMD EPYC 9755).", "r²SCAN single points in our DFT code, with a search for lower electronic states (95 atoms): 1,062 s on 8 vCPUs (AMD EPYC 9755).", "the phases, bands and saddle relaxed again in PBEsol, in our DFT code, with steps from PET-MAD (95 atoms): 1,727 s on 8 vCPUs (AMD EPYC 9755).", "tighter PBEsol relaxations of the phases in our DFT code (95 atoms): 193 s on 8 vCPUs (AMD EPYC 9755).", "PBEsol single points in our DFT code, with a search for lower electronic states (95 atoms): 207 s on 8 vCPUs (AMD EPYC 9755).", "the phases, bands and saddle relaxed again in LDA, in our DFT code, with steps from PET-MAD (95 atoms): 2,661 s on 8 vCPUs (AMD EPYC 9755).", "tighter LDA relaxations of the phases in our DFT code (95 atoms): 190 s on 8 vCPUs (AMD EPYC 9755).", "LDA single points in our DFT code, with a search for lower electronic states (95 atoms): 173 s on 8 vCPUs (AMD EPYC 9755).", "HSE06 single points in our DFT code, with a search for lower electronic states, 2 runs (95 atoms): 71 to 100 s each on one H100.", "r²SCAN+rVV10 single points in our DFT code, with a search for lower electronic states (95 atoms): 206 s on 8 vCPUs (AMD EPYC 9755)."]}